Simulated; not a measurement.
{"formula": "LaSAt", "space_group": "R-3m", "property": "one free layer's structure and bands, and the energy to peel it off the crystal", "method": {"name": "r²SCAN+rVV10, with HSE06 for the gap that is marked so", "program": "dft", "known_error": "In our tests its exfoliation energies lay within the wide scatter of measurements for three crystals and 35% under the one measurement for a fourth, the gaps of 11 monolayers were on average a fifth narrower than tunnelling spectra give on a substrate (which itself narrows them), and the ionisation energies of three dichalcogenides were within 0.15 eV of the usual values on a substrate, so that with the narrow gaps their affinities came out 0.4 to 0.6 eV too large, while wide-gap BN's ionisation energy was 1.5 eV too small. Those tests were all without HSE06."}, "notes": ["Here k is in the reciprocal vectors of the layer's cell.", "The layer's other figures leave out spin–orbit coupling.", "The layer was relaxed with about 14 Å of vacuum between its images, keeping its symmetry, and wasn't tested for distortions or unstable vibrations. Its cell is converged to about 0.3% by its stress, with any steps made between relaxations in fixed cells.", "The space group and the ground state are the bulk crystal's, as are the sizes of the errors in the later notes, though their warnings about the method hold for the layer too.", "The remaining notes are on the crystal's structure and ground state.", "Nearly all the compounds of At from which the hull is built are copies of like elements' compounds, so a missing competing phase is likelier than usual.", "Spin–orbit coupling, left out unless a result names it, is strong in At. In our r²SCAN tests it raised four astatides' formation energies by 0.2 eV per At atom, lowered KAtF₄'s by as much, and narrowed the astatides' gaps by up to 0.9 eV.", "The gap in r²SCAN+rVV10 is typically 20 to 30% too narrow, by our tests.", "With spin–orbit coupling a gap in r²SCAN+rVV10 is usually too narrow, so it needn't be nearer the real one than the gap without."], "caution": "Some of these results are doubtful; see the notes after them.", "values": {"exfoliation_energy_meV_per_Å2": 12.7, "exfoliation_energy_meV_per_atom": 41, "layer_band_gap_eV": 2.75, "layer_gap_is_direct": false, "layer_least_direct_gap_eV": 3.23, "layer_valence_top_at": "a point near k = (0.09, 0.06)", "layer_conduction_bottom_at": "K", "layer_band_gap_hse06_eV": 3.36, "layer_band_gap_with_spin_orbit_eV": 2.27, "layer_ionisation_energy_eV": 6.4, "layer_electron_affinity_eV": 3.65, "layer_magnetic_order": "none", "layer_thickness_between_outermost_nuclei_Å": 7.9, "layer_strain_when_freed_percent": 0.0, "layer_spacing_in_the_crystal_Å": 11.24, "shortest_contact_between_layers_Å": 4.31}, "structure": {"free_layer": {"layer_group_in_its_standard_setting": "p-3m1", "cell": {"a": 4.731, "b": 4.731, "gamma": 120.0}, "columns": ["element", "x", "y", "height_Å"], "atoms": [["La", 0.6667, 0.3333, -1.818], ["La", 0.3333, 0.6667, 1.818], ["S", 0.3333, 0.6667, -1.068], ["S", 0.6667, 0.3333, 1.068], ["At", 0.0, 0.0, -3.951], ["At", 0.0, 0.0, 3.951]], "relaxed_in": "r²SCAN+rVV10"}, "bulk_crystal": {"cell": {"a": 4.731, "c": 33.71}, "sites": [["La", "6c", 0, 0, 0.1127], ["S", "6c", 0, 0, 0.1983], ["At", "6c", 0, 0, 0.3828]], "relaxed_in": "r²SCAN+rVV10", "starting_structure": "a guess, made by putting other elements into another crystal's structure, with its cell estimated from like compounds, by learned potentials and a fit to DFT's volumes"}}, "ground_state": {"method": "r²SCAN+rVV10", "program": "dft", "energy_above_hull_meV_per_atom": 0, "magnetic_order": "none"}, "notes_on_the_results": {"notes": ["Where the edges lie is less sure than the gap, since other valleys may come close.", "In HSE06, by the DFT code, at the same positions and without spin–orbit coupling, the layer's gap is 3.36 eV, indirect by 0.56 eV. The crystal's gap in HSE06 is 3.11 eV.", "In the DFT code's r²SCAN+rVV10, the layer's gap is 2.27 eV with spin–orbit coupling and 2.75 eV without.", "The shortest contact between the crystal's layers is At–At, which may be partly a chemical bond, unlike those in the van der Waals crystals of our tests."]}, "run_times": {"this_property": ["r²SCAN+rVV10 single point, 6 runs (6 atoms): from 14 s (25 k-points, cell with vacuum) to 65 s (75 k-points) on 4 vCPUs (Intel Xeon), summing to 3.1 min.", "r²SCAN+rVV10 relaxation in a fixed cell (6 atoms, 25 k-points, cell with vacuum, 2 steps): 59 s on 4 vCPUs (Intel Xeon).", "r²SCAN+rVV10 single point with band energies, 6 runs (6 atoms, 25 k-points, cell with vacuum): from 43 s (bands at 24 k-points) to 58 s (bands at 32 k-points) on 4 vCPUs (Intel Xeon), summing to 5.2 min.", "HSE06 single point with band energies, 2 runs (6 atoms, bands at 2 k-points): 33 s (49 k-points) and 78 s (36 k-points, cell with vacuum) on 16 vCPUs (Intel Xeon).", "r²SCAN+rVV10+SOC single point with band energies, 2 runs (6 atoms, 25 k-points, cell with vacuum): 32 s (bands at 10 k-points) and 3.7 min (with a search for the band edges over many further k-points) on 16 vCPUs.", "Together these used 2.2 vCPU-hours."]}}